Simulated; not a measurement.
{"formula": "PbBi6S10", "space_group": "R-3m", "property": "relaxed structure and formation energy", "method": {"name": "r²SCAN+rVV10", "program": "dft", "known_error": "On layered crystals in our tests, it missed measured formation enthalpies by 0.08 eV per atom and volumes by 1.9% on average. Its competing phases and elements may have used any of our builds. Put on one zero, their energies agreed within 0.13 meV per atom in nine of ten, but about one magnetic run in fifty ended in another state."}, "notes": ["The values with spin–orbit coupling rest on a further run, with no atom moved. All the others leave it out. In our tests on four compounds of Pb, formation energies lay 0.12 eV per atom below measured enthalpies on average without the coupling, and 0.03 below with it.", "The hull is built from a list of measured and predicted phases of these elements, in the same method. Most of those were relaxed by a learned potential and then loosely by DFT, which in a few left the potential's cell as it was.", "Without spin–orbit coupling, which lowers free atoms of Tl, Pb, Bi and Po, the cohesive energy is too high.", "A label such as Bi1 counts that element's sites, in the structure's order.", "The formation energy is relative to fcc Pb, rhombohedral Bi and orthorhombic S₈.", "Our list of phases has no other structure of this formula, so none was compared.", "Its two gaps alone don't show whether spin–orbit coupling has inverted the bands.", "Without spin–orbit coupling, the gap in r²SCAN+rVV10 of a compound of Pb, Bi or Po can be far wider than the real one, as it is in PbTe and Bi₂Te₃.", "With spin–orbit coupling a gap in r²SCAN+rVV10 is usually too narrow, unless the bands are inverted, so it needn't be nearer the real one than the gap without."], "structure": {"cell": {"a": 4.034, "c": 94.577}, "sites": [["Pb", "3a", 0, 0, 0], ["Bi", "6c", 0, 0, 0.2355], ["Bi", "6c", 0, 0, 0.2947], ["Bi", "6c", 0, 0, 0.4704], ["S", "6c", 0, 0, 0.0536], ["S", "6c", 0, 0, 0.1174], ["S", "6c", 0, 0, 0.1812], ["S", "6c", 0, 0, 0.3523], ["S", "6c", 0, 0, 0.4161]], "relaxed_in": "r²SCAN+rVV10", "before_relaxation": {"source": "a guess, made by putting other elements into another crystal's structure, and relaxing or resizing it with learned potentials", "space_group": "R-3m", "cell": {"a": 4.064, "c": 101.203}, "sites": [["Pb", "3a", 0, 0, 0], ["Bi", "6c", 0, 0, 0.2347], ["Bi", "6c", 0, 0, 0.2973], ["Bi", "6c", 0, 0, 0.4688], ["S", "6c", 0, 0, 0.05], ["S", "6c", 0, 0, 0.1171], ["S", "6c", 0, 0, 0.1839], ["S", "6c", 0, 0, 0.3511], ["S", "6c", 0, 0, 0.4181]]}}, "values": {"formation_energy_eV_per_atom": -0.449, "energy_above_hull_meV_per_atom": 31, "cohesive_energy_eV_per_atom": 3.34, "band_gap_eV": 0.93, "gap_is_direct": true, "least_direct_gap_eV": 0.93, "density_g_per_cm3": 6.66, "volume_Å3_per_atom": 26.14, "magnetic_order": "none", "formation_energy_with_spin_orbit_eV_per_atom": -0.324, "band_gap_with_spin_orbit_eV": 0.36, "least_direct_gap_with_spin_orbit_eV": 0.36, "dimensions_of_bonding": 2, "is_polar": false, "nearest_neighbours_Å": {"Bi–S": 2.72, "Pb–S": 2.94}, "neighbours": {"Pb": "6 S at 2.94 Å [PbS₆ octahedron, angles 87 to 93°]", "Bi1, Bi2 and Bi3": "6 S at 2.72 to 2.98 Å [BiS₆ octahedron, angles 85 to 96°]", "S1, S3 and S5": "3 Bi at 2.72 to 2.73 Å", "S2": "6 Bi at 2.98 Å", "S4": "3 Pb at 2.94 Å and 3 Bi at 2.98 Å"}, "lowest_mixture_of_other_formulas": [{"formula": "Bi2S3", "space_group": "Pnma", "share_of_atoms": 0.588, "formation_energy_eV_per_atom": -0.454, "structure_is_from": "the Materials Project"}, {"formula": "PbBi2S4", "space_group": "Pnma", "share_of_atoms": 0.412, "formation_energy_eV_per_atom": -0.519, "structure_is_from": "the Materials Project"}], "energy_above_that_mixture_meV_per_atom": 31}, "notes_on_the_results": {"notes": ["DFT reaches this structure both by itself and after a learned potential has taken the relaxation's first steps. No distortion of lower symmetry was looked for, except any that an order of spins or orbitals brings, so the crystal may be unstable against one.", "Through its 6 S, Pb shares edges with 6 Pb and 6 Bi, and corners with 6 Bi. Through their 6 S, Bi1 and Bi3 each share edges with 9 Bi, and corners with 3 Bi (Bi–S–Bi 180°). Through its 6 S, Bi2 shares edges with 3 Pb and 6 Bi, and corners with 3 Pb.", "The strongest bonds, judged by their lengths, form layers, and the shortest contact between those is S–S at 3.61 Å.", "No moments survive from a start with parallel spins.", "The band gap is direct, at the zone-boundary point k = (0, 0, 1.5). Here k is in the reciprocal axes of the conventional cell."]}, "run_times": {"relaxation_and_ground_state": ["The learned potential PET-MAD, first guess at the structure, which DFT may not use (17 atoms): 17 s on 4 vCPUs (AMD EPYC).", "r²SCAN+rVV10 single point, 2 runs (17 atoms, 49 k-points, spin-polarised): 10 to 11 s each on 16 vCPUs (Intel Xeon).", "r²SCAN+rVV10 single point (17 atoms, 49 k-points): 20 s on 4 vCPUs (Intel Xeon).", "r²SCAN+rVV10 relaxation, 4 runs (17 atoms): from 5 s (100 k-points, 2 steps) to 21 s (49 k-points, 6 steps) on 16 vCPUs, summing to 41 s.", "r²SCAN+rVV10 single point with band energies (17 atoms, 64 k-points, bands at 48 k-points): 6 s on 16 vCPUs (AMD EPYC).", "r²SCAN+rVV10 single point with band energies (17 atoms, 64 k-points, bands at 6 k-points): 26 s on 4 vCPUs (Intel Xeon).", "r²SCAN+rVV10+SOC single point with band energies, 2 runs (17 atoms, 49 k-points): 9 s (with a search for the band edges over many further k-points) and 20 s (bands at 8 k-points) on 16 vCPUs.", "Together these used 30 vCPU-minutes."]}}